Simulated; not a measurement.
{"formula": "CsYGeS3", "space_group": "P2_1/m", "property": "spin–orbit splittings at the band edges", "method": {"name": "r²SCAN with spin–orbit coupling", "program": "dft", "known_error": "In our tests on 11 semiconductors with no atom heavier than tellurium, r²SCAN's split-off energies were typically 5% under the measured ones (in Carrier and Wei, arXiv:cond-mat/0403409), while its gaps are usually too narrow, and its spin splittings have had only one test against measurement (Sakano et al., arXiv:1205.3005)."}, "notes": ["The bands, and so the gap, were made self-consistent with spin–orbit coupling, with no atom moved.", "The crystal has an inversion, which with time reversal keeps every level twofold, so no band's spins are split.", "Coordinates of k are in the reciprocal axes of the conventional cell.", "The remaining notes are on the crystal's structure and ground state.", "The gap in r²SCAN+rVV10 is typically 20 to 30% too narrow, by our tests."], "values": {"r²SCAN_gap_without_the_coupling_eV": 1.39, "r²SCAN_gap_with_the_coupling_eV": 1.38, "valence_top_at": "near k = (0, 0.11, 0.01)", "conduction_bottom_at": "Γ", "valence_spin_splitting_meV": 0, "valence_spin_splitting_coefficient_α_eV_Å": 0, "conduction_spin_splitting_meV": 0, "conduction_spin_splitting_coefficient_α_eV_Å": 0}, "structure": {"cell": {"a": 8.756, "b": 3.903, "c": 11.081, "beta": 112.06}, "sites": [["Cs", "2e", 0.2349, 0.25, 0.2779], ["Y", "2e", 0.6338, 0.25, 0.1545], ["Ge", "2e", 0.1309, 0.25, 0.5613], ["S", "2e", 0.1248, 0.25, 0.7674], ["S", "2e", 0.5963, 0.25, 0.9016], ["S", "2e", 0.6786, 0.25, 0.4153]], "relaxed_in": "r²SCAN+rVV10", "starting_structure": "a calculated one from the Open Quantum Materials Database"}, "ground_state": {"method": "r²SCAN+rVV10", "program": "dft", "energy_above_hull_meV_per_atom": 48, "magnetic_order": "none"}, "notes_on_the_results": {"notes": ["Without the coupling, neither edge is a threefold level that lies clear of the other bands, so no split-off energy is given."]}, "run_times": {"this_property": ["r²SCAN single point, 2 runs (12 atoms): 9 s (30 k-points) and 14 s (120 k-points) on 4 vCPUs.", "r²SCAN single point with band energies (12 atoms, 30 k-points, bands at 69 k-points): 5 s on 16 vCPUs (AMD EPYC).", "r²SCAN single point with band energies, 2 runs (12 atoms, 30 k-points): 14 s (bands at 15 k-points) and 17 s (bands at 34 k-points) on 4 vCPUs (Intel Xeon).", "r²SCAN+SOC single point with band energies (12 atoms, 30 k-points, with a search for the band edges over many further k-points): 7 s on 16 vCPUs (AMD EPYC).", "Together these used 6.8 vCPU-minutes."]}}